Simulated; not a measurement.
{"formula": "UNiGa5", "space_group": "P4/mmm", "property": "orbital make-up of the electronic states", "method": {"name": "r²SCAN, with Löwdin's projections of the states", "program": "our DFT code", "known_error": "In our tests on 61 crystals, our DFT code and VASP agreed within 0.05 eV on a centre and 1 point on a share nine times in ten, but another choice of orbitals often changes a share by 10 to 60% of itself, and typically moves a centre by 0.1 eV, or by 0.3 for an early metal's d and 0.7 for a metal's p."}, "notes": ["Our DFT code projects the states on free atoms' orbitals, made orthogonal by Löwdin's method, and our own script averages over energy, so counts and shares are approximate.", "A shell's centre is the mean energy of the middle 80% of its filled states, over all its element's atoms, and its marks are the means around their 10% and 90% points. Its count includes its share of the bonds, so a formally empty shell has one too.", "Energies are from the Fermi level, and states are counted down to −12 eV, or −17 for U 6d, Ga 4s and Ga 4p. A shell may have gaps between its marks, so its centre is a mean and needn't be a level. Weight in a distant band can pull a mark far out, and the centre too.", "In reality the 5f states of U are much changed by spin–orbit coupling and by correlation, which are left out, so their figures are only a rough guide.", "Densities of states are of both spins, and are converged to about 5%, except beside narrow peaks and in dips. Those at the Fermi level are averaged over about 0.1 eV, so beside a steep edge they take in its tail.", "The rest of the states lies in shells that aren't named, such as most elements' outer s, or in no orbital, as between the atoms. Most metals' empty p shells aren't projected on, so their neighbours' counts and shares take in part of that weight.", "The d shell of U is wide enough to take in part of the neighbours' states, so its weight in the filled states and at the Fermi level can be too high.", "The remaining notes are on the crystal's structure and ground state.", "A partly filled 5f shell has several states in r²SCAN, and a calculation can end in one that is up to 0.1 eV per atom above the lowest, with another gap and another ranking of the magnetic orders. In our tests, r²SCAN's volumes for metals with moments on uranium ran from 4% too small to 7% too large.", "DFT can miss strong correlation in the 5f bands of uranium, so the real states at the Fermi level may be quite different.", "r²SCAN can give a metal moments that are too large, or that the real one lacks, and can choose the wrong order."], "caution": "The crystal's structure or ground state is in some doubt; see the notes after the results.", "values": {"filled_shells": {"U 6d": {"electrons_per_atom": 3.2, "centre_eV": -3.47, "lower_mark_eV": -7.5, "upper_mark_eV": -1.0}, "U 5f": {"electrons_per_atom": 2.9, "centre_eV": -0.89, "lower_mark_eV": -2.3, "upper_mark_eV": -0.2}, "Ni 3d": {"electrons_per_atom": 8.8, "centre_eV": -2.55, "lower_mark_eV": -3.8, "upper_mark_eV": -1.5}, "Ga 4s": {"electrons_per_atom": 1.0, "centre_eV": -6.46, "lower_mark_eV": -9.5, "upper_mark_eV": -2.9}, "Ga 4p": {"electrons_per_atom": 1.9, "centre_eV": -3.55, "lower_mark_eV": -8.2, "upper_mark_eV": -0.9}}, "states_at_the_fermi_level_per_eV_per_atom": 0.48, "mean_states_per_eV_per_atom_in_ranges_from_the_fermi_level": {"−1.5 to 0 eV": 0.56, "−0.3 to 0 eV": 0.44, "0 to 0.3 eV": 0.39, "0 to 1.5 eV": 0.8}, "shares_at_the_fermi_level_percent": {"U 5f": 40, "Ga 4p": 29, "Ni 3d": 12, "U 6d": 12, "Ga 4s": 5, "the rest": 2}, "states_at_the_fermi_level_per_eV_per_atom_of_its_element": {"U 6d": 0.39, "U 5f": 1.33, "Ni 3d": 0.41, "Ga 4s": 0.031, "Ga 4p": 0.19}}, "structure": {"cell": {"a": 4.218, "c": 6.796}, "sites": [["U", "1a", 0, 0, 0], ["Ni", "1b", 0, 0, 0.5], ["Ga", "1c", 0.5, 0.5, 0], ["Ga", "4i", 0, 0.5, 0.3085]], "relaxed_in": "r²SCAN", "starting_structure": "a measured one from the Crystallography Open Database"}, "ground_state": {"method": "r²SCAN", "program": "our DFT code", "energy_above_hull_meV_per_atom": 0, "magnetic_order": "antiferromagnetic"}, "notes_on_the_results": {"notes": ["Within 1.5 eV of the Fermi level the density of states, per eV and atom and averaged over about 0.1 eV, is highest (1.38) at +1.20 eV. Within 1.5 eV of the Fermi level it is lowest (0.36) at +0.25 eV.", "The remaining notes are on the crystal's structure and ground state.", "The ground state's moments on uranium are the spins alone, without the orbital moments that spin–orbit coupling brings. The real moments on uranium, and their order, may be quite different, and in many such metals they vanish."]}, "run_times": {"this_property": ["Our DFT code, r²SCAN single point with density of states (14 atoms, 7×7×7 k-mesh, 12×12×12 k-mesh for the density of states, spin-polarised): 70 s on 16 vCPUs (AMD EPYC)."]}}